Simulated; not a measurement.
{"formula": "Sb(SH)S", "space_group": "Pnma", "property": "effective masses", "method": {"name": "r²SCAN+rVV10 without spin–orbit coupling or phonons, as the bare bands' conductivity masses, averaged over each edge's carriers at 300 K", "program": "The DFT code and BoltzTraP2 26.3.1", "known_error": "In our tests against HSE06 with spin–orbit coupling, r²SCAN's mean masses were 8% off for the electrons of 12 semiconductors and 13% off for the holes of nine, which were mostly too light."}, "notes": ["A carrier's mass is the harmonic mean over directions.", "The distance to the next band is the least at one k-point, among the states within 0.1 eV of the edge.", "Spin–orbit coupling on its heavy atoms can change the masses markedly.", "Coordinates of k are in the reciprocal axes of the conventional cell.", "The remaining notes are on the crystal's structure and ground state.", "The gap in r²SCAN+rVV10 is typically 20 to 30% too narrow, by our tests."], "caution": "The crystal's structure or ground state is in some doubt; see the notes after the results.", "structure": {"cell": {"a": 8.409, "b": 3.913, "c": 9.829}, "sites": [["Sb", "4c", 0.1028, 0.25, 0.1463], ["H", "4c", 0.4063, 0.25, 0.8984], ["S", "4c", 0.0278, 0.25, 0.6917], ["S", "4c", 0.3361, 0.25, 0.4558]], "relaxed_in": "r²SCAN+rVV10", "starting_structure": "a calculated one from the Alexandria database"}, "values": {"electron_mass_mₑ": 0.39, "electron_masses_by_direction_mₑ": {"along b": 0.2, "along c": 0.54, "along a": 1.1}, "electron_density_of_states_mass_mₑ": 1.1, "effective_density_of_conduction_states_at_300_K_per_cm3": 3.1e+19, "conduction_bottom_at": "near k = (0.24, 0, 0.4)", "distance_to_the_next_conduction_band_eV": 0.0, "hole_mass_mₑ": 0.78, "hole_masses_by_direction_mₑ": {"along b": 0.59, "along c": 0.7, "along a": 1.4}, "hole_density_of_states_mass_mₑ": 1.3, "effective_density_of_valence_states_at_300_K_per_cm3": 3.5e+19, "valence_top_at": "near k = (0, 0.24, 0)", "distance_to_the_next_valence_band_eV": 0.02}, "ground_state": {"method": "r²SCAN+rVV10", "program": "dft", "energy_above_hull_meV_per_atom": 0, "magnetic_order": "none"}, "notes_on_the_results": {"notes": ["The remaining notes are on the crystal's structure and ground state.", "The crystal's relaxation moved far from the starting structure."]}, "run_times": {"this_property": ["r²SCAN+rVV10 single point with band energies, 6 runs (16 atoms, 36 k-points): from 6 s (bands at 40 k-points) to 21 s (bands at 320 k-points) on 16 vCPUs, summing to 78 s.", "r²SCAN+rVV10 single point with band energies (16 atoms, 36 k-points, bands at 1 k-point): 7 s on 4 vCPUs (AMD EPYC).", "BoltzTraP2, band interpolation and Boltzmann transport (16 atoms, 6 bands, 723 irreducible k-points): 13 s on 4 vCPUs (AMD EPYC).", "Together these used 22 vCPU-minutes."]}}